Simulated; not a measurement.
{"formula": "CsTlFe2Cl6", "space_group": "C2/c", "property": "magnetic ground state among collinear orders", "method": {"name": "r²SCAN+U+rVV10 (U = 2.5 eV on Fe)", "program": "dft", "known_error": "On oxides and halides with a U in our tests, it told rightly whether a magnet has a net moment or is an antiferromagnet in 158 of 184, missed measured ordered moments by 0.3 μB on average, and gave an order to 10 of 11 that really have none. Its competing phases and elements may have used any of our builds. Put on one zero, their energies agreed within 0.13 meV per atom in nine of ten, but about one magnetic run in fifty ended in another state."}, "notes": ["The moments are spins alone, and a site's is that within a sphere whose radius is about 0.4 of its atom's shortest bond.", "A label such as Cl1 counts that element's sites, in the structure's order.", "The values with spin–orbit coupling rest on a further run, with no atom moved and the spins started along c. All the others leave it out.", "In our tests on five chlorides and bromides, the gap in r²SCAN with a U was up to 1.5 eV too narrow."], "caution": "Some of these results are doubtful; see the notes after them.", "values": {"magnetic_order": "antiferromagnetic", "kind_of_order_is_decided_in_this_method": true, "net_moment_μB_per_formula_unit": 0.0, "site_moments_μB": {"Fe": [3.47, -3.47], "Cl1": [0.04, -0.04], "Cl2": [0.05, -0.05]}, "with_spin_orbit": {"sizes_of_spin_moments_μB": {"Fe": 3.47}}, "without_it_on_the_same_k_points": {"sizes_of_spin_moments_μB": {"Fe": 3.47}}, "list_of_orders": [{"order": "spins opposed in all of the Fe–Fe pairs at 4.16 Å, all at 5.20 Å and all at 6.48 Å", "energy_meV_per_magnetic_atom": -7.9}, {"order": "the ground state's order (spins opposed in all of the Fe–Fe pairs at 4.16 Å, all at 5.20 Å and none at 6.48 Å)", "energy_meV_per_magnetic_atom": -7.8}, {"order": "spins opposed in all of the Fe–Fe pairs at 4.16 Å, none at 5.20 Å and none at 6.48 Å", "energy_meV_per_magnetic_atom": -7.5}, {"order": "spins opposed in all of the Fe–Fe pairs at 4.16 Å, none at 5.20 Å and all at 6.48 Å", "energy_meV_per_magnetic_atom": -7.5}, {"order": "parallel spins", "energy_meV_per_magnetic_atom": 0}]}, "structure": {"cell": {"a": 14.374, "b": 12.029, "c": 7.215, "beta": 105.58}, "sites": [["Cs", "4e", 0, 0.1933, 0.25], ["Tl", "4e", 0, 0.6422, 0.25], ["Fe", "8f", 0.2263, 0.0857, 0.7574], ["Cl", "8f", 0.111, 0.4408, 0.1554], ["Cl", "8f", 0.1868, 0.2642, 0.6755], ["Cl", "8f", 0.1432, 0.0289, -0.009]], "relaxed_in": "r²SCAN+U+rVV10 (U = 2.5 eV on Fe)", "starting_structure": "a calculated one from the Alexandria database"}, "ground_state": {"method": "r²SCAN+U+rVV10", "program": "dft", "energy_above_hull_meV_per_atom": 109}, "notes_on_the_results": {"notes": ["By their coarse meshes of k-points, the list's energies can be several meV off.", "The crystal's relaxation moved far from the starting structure.", "Spins are opposed in all of the Fe–Fe pairs at 4.16 Å and in all at 5.20 Å. The spins form alternating (001) layers, 3.5 Å apart.", "This is the lowest state found from 16 collinear starts. The list's distances and energies, per Fe, are from rougher runs with fewer k-points, on the structure relaxed from parallel spins. With the full k-points, and relaxed only where that promised a gain, this state lies 7.8 meV per Fe below parallel spins. Relaxing this order promised next to no gain, so its structure is the one to which the parallel start relaxed. The list leaves out further states, from −4.0 up.", "The electrons with a U may settle in several states, and this is the lowest that a search found in this cell."]}}